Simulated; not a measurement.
{"formula": "LaAg", "space_group": "Pm-3m", "property": "the elastic constants, and the bulk, shear and Young's moduli, in a hybrid", "method": {"name": "small strains in a hybrid, starting from the crystal as relaxed in r²SCANh", "program": "dft", "run_in": "r²SCANh", "as_run": ["The DFT code strained the relaxed crystal in r²SCANh. Its stresses are corrected for a coarse k-mesh by runs of r²SCAN. r²SCAN has next to no gap there, so that correction is rough. With unscreened exchange a metal's shear constants may be further off."], "in_general": "The crystal is strained slightly along each independent direction, in the hybrid that relaxed it and its own magnetic order. Each cell's atoms are relaxed on a coarse k-mesh, and r²SCAN's change of stress on a fine one corrects for that, except in a magnetic or correlated insulator, or where a strain nearly closes r²SCAN's gap. The moduli are Hill's means at 0 K. The DFT code relaxes the crystal and each strained cell's atoms, and gives the stresses. Our own scripts combine them and fit the constants."}, "caution": "Some of these results are doubtful; see the notes after them.", "structure": {"cell": {"a": 3.825}, "sites": [["La", "1a", 0, 0, 0], ["Ag", "1b", 0.5, 0.5, 0.5]], "relaxed_in": "r²SCANh", "starting_structure": "a calculated one from the Materials Project"}, "values": {"bulk_modulus_in_GPa": 56, "shear_modulus_in_GPa": 21, "Young's_modulus_in_GPa": 57}, "notes_on_the_results": {"notes": ["The DFT code strained the relaxed crystal in r²SCANh. Its stresses are corrected for a coarse k-mesh by runs of r²SCAN. r²SCAN has next to no gap there, so that correction is rough. With unscreened exchange a metal's shear constants may be further off.", "Elastic constants in GPa (atoms relaxed under strains of about 2%): C₁₁ = 81.2, C₁₂ = 43.0, C₄₄ = 23.3.", "A polycrystal, by Hill's mean: bulk modulus 55.7 GPa, shear modulus 21.5 GPa, Young's modulus 57.1 GPa, Poisson's ratio 0.33.", "With 1,372 k-points on the coarse mesh in place of 864, the bulk and shear moduli are 55.8 and 20.4 GPa, and single strains' stiffnesses move by up to 14%.", "Held at the hybrid's lattice and not its own, and with its atoms relaxed, r²SCAN gives a bulk modulus of 54.0 GPa and a shear modulus of 17.9 GPa."], "on_the_method": {"caveats": ["With 1,372 k-points on the coarse mesh in place of 864, the bulk and shear moduli are 55.8 and 20.4 GPa, and single strains' stiffnesses move by up to 14%."]}}, "run_times": {"this_calculation": ["r²SCAN relaxation in a fixed cell for the elastic constants (2 atoms, 21×21×21 k-mesh, 1 step): 15 s on 4 vCPUs (AMD EPYC).", "r²SCAN relaxation in a fixed cell for the elastic constants, 2 runs (2 atoms, 21×21×21 k-mesh, 1 step): 9 to 12 s each on 16 vCPUs (AMD EPYC).", "r²SCANh relaxation in a fixed cell for the elastic constants, 2 runs (2 atoms, 864 k-points, 1 step): 90 s to 2.2 min each on 16 vCPUs.", "r²SCAN single point for the elastic constants, 6 runs (2 atoms): from 3 s (864 k-points) to 43 s (21×21×21 k-mesh) on 4 vCPUs, summing to 83 s.", "r²SCANh single point for the elastic constants, 2 runs (2 atoms, 1,372 k-points): 2.8 to 3.3 min each on 16 vCPUs (AMD EPYC).", "Together these used 2.8 vCPU-hours."]}}